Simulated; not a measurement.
{"pair": "Ti–Br", "atomic_numbers": [22, 35], "series": ["Short-range repulsion between Ti and another atom", "Short-range repulsion between Br and another atom"], "about": "The energy of two neutral atoms as they're pushed together, over that of the separate atoms in the same method. It sets how an ion scatters and slows in plasma etching, sputtering and implantation. Each value is that of the lowest electronic state found with the nuclei at rest. A real collision can be too fast to stay in that state, and can eject electrons, and in a solid the neighbours change the last few eV.", "method": "All-electron calculations in PySCF, spin-unrestricted, with scalar relativity (spin-free X2C), Gaussian nuclei, density fitting and no spin–orbit coupling. The basis is Dyall's uncontracted all-electron triple-zeta one, to which we added even-tempered diffuse functions, and d and f functions in its gaps. It has no counterpoise correction. Of the functionals, r²SCAN is the main one, and only ωB97M-V has a term for dispersion.", "search": "At each distance r²SCAN searched the spins and the numbers of filled σ, π, δ and φ orbitals, in the like double-zeta basis, with real orbitals and the symmetry C2v. It moved one electron at a time, tried the neighbouring distances' configurations and orbitals, and tried opposite spins on the two atoms. The other methods ranked up to twelve of its configurations within 2 eV of its lowest, in that basis. Its own lowest few and each of theirs were then run in the triple-zeta basis, where each method gives its lowest. They all start from r²SCAN's orbitals, so they can miss a state that it puts higher or lacks, as where Hartree–Fock would part the two spins further, or slide into another of the same symmetry. No solution's stability was tested, so one may be a saddle point, and too high. For each free atom, up to eight within 2 eV were run in every method. A d-block atom was also run from every high-spin filling of its s and d orbitals, and of their hybrids. Under about 100 eV, Hartree–Fock then made a like search of its own for the pair, and gives the lower of its two results. MP2 and CCSD(T) weren't run on that search's states.", "correlated_methods": "CCSD(T) is unrestricted MP2 in the triple-zeta basis, plus the difference between CCSD(T) and MP2 in the double-zeta one, without its highest empty orbitals. For the pair it's the lowest over the configurations that are lowest in r²SCAN, ωB97M-V or MP2. A run with an amplitude over 0.6 has broken down, and isn't counted, for the pair or for an atom. CCSD(T) also needs the same Hartree–Fock determinant in both bases. So under 100 eV it isn't given where a jump in the difference between their MP2 correlation energies suggests otherwise, as at about 0.2% of points. MP2 and CCSD(T) correlate the outer 29 of the 57 electrons, and are given only at distances where a gap still lies between those and the rest. In MP2 tests of four heavy pairs that freeze shallow shells, that raised the repulsion by up to 4% at 20 to 110 eV, and by up to 16% at a few eV.", "formulas": "ZBL, Kr–C and Molière aren't calculations of this pair. They're the general screened Coulomb formulas that simulators of sputtering and implantation use, with the last two on Firsov's screening length, as in SDTrimSP's manual (Mutzke et al., report IPP 2019-02).", "numerical_checks": "A sample of 89 pairs was searched again, about twice as widely. Atoms with open d shells are the hardest to search, and there is one such atom in 39 of those pairs, and two in 14. Of the sample's 1845 distances, the second search was over 0.05 eV lower at 5 (at worst by 0.08 eV, for Mg–La at 2.2 Å, or 4% of its energy of 2.11 eV), and the first at 4 (at worst by 0.12 eV, for Br–Zr at 2 Å, or 7.1% of its energy of -1.67 eV). At 24 test geometries of 12 pairs, a much finer grid, exact integrals on the same density, and dropping fewer nearly dependent functions each moved r²SCAN's repulsion by at most 0.004 eV, and at most 0.7%.", "lab_check": "This sort of pair hasn't been checked against measurements, which we have only for pairs of noble gases. Pairs of noble gases missed our check against 26 curves of 14 pairs, which were fitted to the scattering of fast beams between 1954 and 1974, and mostly come from one review (Leonas, Sov. Phys. Usp. 15, 266 (1973)). At the middles of those curves, from 0.4 to 78 eV, r²SCAN's closest approach is off by a mean 5.4% (the mark was 5%, the signed mean is +3.7% and the worst 13%), CCSD(T)'s by 5.4% and the ZBL formula's by 9.7%. In its changes between pairs, of a mean 0.61 Å, r²SCAN is off by 21% (the mark was a third), with the right sign in 219 of the 222 over 0.1 Å.", "doubts": ["CCSD(T) puts the free Ti atom's configuration that is lowest in r²SCAN 0.9 eV over another. So the two methods' curves end in unlike atoms, and r²SCAN's last few eV are less sure, as are the formulas' errors against them."], "free_atoms_in_r²SCAN": {"Ti": {"spin": 4, "highest_filled_level_eV": -2.77, "spin_in_other_methods": {"PBE0": 2, "ωB97M-V": 2, "Hartree–Fock": 2, "MP2": 2, "CCSD(T)": 2}}, "Br": {"spin": 1, "highest_filled_level_eV": -7.75}}, "energies_eV": [{"distance_Å": 0.25, "r²SCAN": 8270.3, "LDA": 8250.7, "PBE0": 8266.5, "ωB97M-V": 8271.2, "Hartree–Fock": 8281.0, "ZBL": 8321.7, "Kr–C": 8319.5, "Molière": 8275.8}, {"distance_Å": 0.3, "r²SCAN": 5400.2, "LDA": 5383.1, "PBE0": 5396.8, "ωB97M-V": 5400.9, "Hartree–Fock": 5409.1, "ZBL": 5418.9, "Kr–C": 5467.3, "Molière": 5615.2}, {"distance_Å": 0.35, "r²SCAN": 3740.9, "LDA": 3725.9, "PBE0": 3738.0, "ωB97M-V": 3741.8, "Hartree–Fock": 3749.9, "ZBL": 3681.4, "Kr–C": 3740.3, "Molière": 3988.1}, {"distance_Å": 0.4, "r²SCAN": 2613.3, "LDA": 2601.3, "PBE0": 2611.3, "ωB97M-V": 2614.4, "Hartree–Fock": 2621.0, "MP2": 2615.7, "CCSD(T)": 2617.0, "ZBL": 2585.4, "Kr–C": 2638.2, "Molière": 2925.9}, {"distance_Å": 0.45, "r²SCAN": 1827.5, "LDA": 1817.9, "PBE0": 1826.0, "ωB97M-V": 1828.5, "Hartree–Fock": 1833.1, "MP2": 1828.2, "CCSD(T)": 1829.5, "ZBL": 1864.7, "Kr–C": 1906.9, "Molière": 2197.7}, {"distance_Å": 0.5, "r²SCAN": 1316.5, "LDA": 1308.5, "PBE0": 1315.5, "ωB97M-V": 1317.7, "Hartree–Fock": 1321.6, "MP2": 1316.7, "CCSD(T)": 1318.0, "ZBL": 1374.7, "Kr–C": 1406.5, "Molière": 1679.8}, {"distance_Å": 0.6, "r²SCAN": 744.9, "LDA": 738.7, "PBE0": 744.5, "ωB97M-V": 746.2, "Hartree–Fock": 750.4, "MP2": 744.8, "CCSD(T)": 746.3, "ZBL": 786.7, "Kr–C": 803.6, "Molière": 1018.3}, {"distance_Å": 0.7, "r²SCAN": 458.1, "LDA": 452.7, "PBE0": 458.0, "ωB97M-V": 459.5, "Hartree–Fock": 464.8, "MP2": 457.8, "CCSD(T)": 459.6, "ZBL": 474.3, "Kr–C": 483.2, "Molière": 638.4}, {"distance_Å": 0.8, "r²SCAN": 292.4, "LDA": 287.3, "PBE0": 292.3, "ωB97M-V": 293.7, "Hartree–Fock": 300.2, "MP2": 291.6, "CCSD(T)": 293.8, "ZBL": 297.2, "Kr–C": 302.1, "Molière": 409.5}, {"distance_Å": 0.9, "r²SCAN": 187.5, "LDA": 182.7, "PBE0": 187.4, "ωB97M-V": 188.7, "Hartree–Fock": 195.0, "MP2": 186.4, "CCSD(T)": 188.6, "ZBL": 191.9, "Kr–C": 194.5, "Molière": 267.1}, {"distance_Å": 1.0, "r²SCAN": 120.1, "LDA": 116.6, "PBE0": 120.3, "ωB97M-V": 121.4, "Hartree–Fock": 125.5, "MP2": 119.8, "CCSD(T)": 121.3, "ZBL": 126.9, "Kr–C": 128.2, "Molière": 176.4}, {"distance_Å": 1.1, "r²SCAN": 77.96, "LDA": 74.89, "PBE0": 78.16, "ωB97M-V": 79.15, "Hartree–Fock": 83.09, "MP2": 77.74, "CCSD(T)": 79.16, "ZBL": 85.73, "Kr–C": 85.92, "Molière": 117.7}, {"distance_Å": 1.2, "r²SCAN": 51.35, "LDA": 48.36, "PBE0": 51.45, "ωB97M-V": 52.31, "Hartree–Fock": 56.23, "MP2": 51.31, "CCSD(T)": 52.28, "ZBL": 58.96, "Kr–C": 58.4, "Molière": 79.21}, {"distance_Å": 1.3, "r²SCAN": 33.38, "LDA": 30.58, "PBE0": 33.37, "ωB97M-V": 33.94, "Hartree–Fock": 38.46, "MP2": 33.01, "CCSD(T)": 33.96, "ZBL": 41.21, "Kr–C": 40.12, "Molière": 53.67}, {"distance_Å": 1.4, "r²SCAN": 20.97, "LDA": 18.42, "PBE0": 20.92, "ωB97M-V": 21.42, "Hartree–Fock": 25.6, "MP2": 20.56, "CCSD(T)": 21.44, "ZBL": 29.24, "Kr–C": 27.81, "Molière": 36.59}, {"distance_Å": 1.5, "r²SCAN": 12.54, "LDA": 10.24, "PBE0": 12.5, "ωB97M-V": 12.92, "Hartree–Fock": 16.78, "MP2": 12.16, "CCSD(T)": 12.96, "ZBL": 21.04, "Kr–C": 19.4, "Molière": 25.07}, {"distance_Å": 1.6, "r²SCAN": 6.778, "LDA": 4.731, "PBE0": 6.764, "ωB97M-V": 7.121, "Hartree–Fock": 10.58, "MP2": 6.77, "CCSD(T)": 7.206, "ZBL": 15.33, "Kr–C": 13.62, "Molière": 17.25}, {"distance_Å": 1.8, "r²SCAN": 0.239, "LDA": -1.364, "PBE0": 0.288, "ωB97M-V": 0.534, "Hartree–Fock": 3.049, "MP2": 0.149, "CCSD(T)": 0.554, "ZBL": 8.415, "Kr–C": 6.803, "Molière": 8.264}, {"distance_Å": 2.0, "r²SCAN": -2.726, "LDA": -3.808, "PBE0": -2.592, "ωB97M-V": -2.275, "Hartree–Fock": -0.689, "MP2": -2.492, "CCSD(T)": -2.239, "ZBL": 4.805, "Kr–C": 3.447, "Molière": 4.008}, {"distance_Å": 2.2, "r²SCAN": -3.93, "LDA": -4.702, "PBE0": -3.824, "ωB97M-V": -3.362, "Hartree–Fock": -2.467, "MP2": -3.479, "CCSD(T)": -3.24, "ZBL": 2.832, "Kr–C": 1.766, "Molière": 1.963}], "closest_approach": {"about": "The turning point of a head-on collision with that energy in the centre-of-mass frame, by interpolating each method's energies.", "values": [{"energy_eV": 1, "distance_Å": {"r²SCAN": 1.766, "LDA": 1.701, "PBE0": 1.768, "ωB97M-V": 1.778, "Hartree–Fock": 1.891, "MP2": 1.761, "CCSD(T)": 1.779, "ZBL": 2.623, "Kr–C": 2.372, "Molière": 2.391}, "formulas'_errors_in_%_of_r²SCAN's_distance": {"ZBL": 48.5, "Kr–C": 34.3, "Molière": 35.4}, "of_the_methods_but_Hartree–Fock": {"spread_in_%_of_r²SCAN's_distance": 4.4, "against_ZBL": "all stop the atoms closer together"}}, {"energy_eV": 3, "distance_Å": {"r²SCAN": 1.696, "LDA": 1.642, "PBE0": 1.696, "ωB97M-V": 1.704, "Hartree–Fock": 1.802, "MP2": 1.693, "CCSD(T)": 1.706, "ZBL": 2.178, "Kr–C": 2.041, "Molière": 2.081}, "formulas'_errors_in_%_of_r²SCAN's_distance": {"ZBL": 28.4, "Kr–C": 20.4, "Molière": 22.7}, "of_the_methods_but_Hartree–Fock": {"spread_in_%_of_r²SCAN's_distance": 3.7, "against_ZBL": "all stop the atoms closer together"}}, {"energy_eV": 10, "distance_Å": {"r²SCAN": 1.539, "LDA": 1.504, "PBE0": 1.539, "ωB97M-V": 1.546, "Hartree–Fock": 1.611, "MP2": 1.536, "CCSD(T)": 1.547, "ZBL": 1.741, "Kr–C": 1.688, "Molière": 1.748}, "formulas'_errors_in_%_of_r²SCAN's_distance": {"ZBL": 13.1, "Kr–C": 9.7, "Molière": 13.5}, "of_the_methods_but_Hartree–Fock": {"spread_in_%_of_r²SCAN's_distance": 2.8, "against_ZBL": "all stop the atoms closer together"}}, {"energy_eV": 30, "distance_Å": {"r²SCAN": 1.324, "LDA": 1.304, "PBE0": 1.324, "ωB97M-V": 1.328, "Hartree–Fock": 1.362, "MP2": 1.321, "CCSD(T)": 1.328, "ZBL": 1.392, "Kr–C": 1.379, "Molière": 1.452}, "formulas'_errors_in_%_of_r²SCAN's_distance": {"ZBL": 5.2, "Kr–C": 4.2, "Molière": 9.7}, "of_the_methods_but_Hartree–Fock": {"spread_in_%_of_r²SCAN's_distance": 1.8, "against_ZBL": "all stop the atoms closer together"}}, {"energy_eV": 100, "distance_Å": {"r²SCAN": 1.042, "LDA": 1.035, "PBE0": 1.042, "ωB97M-V": 1.045, "Hartree–Fock": 1.054, "MP2": 1.041, "CCSD(T)": 1.045, "ZBL": 1.06, "Kr–C": 1.062, "Molière": 1.141}, "formulas'_errors_in_%_of_r²SCAN's_distance": {"ZBL": 1.7, "Kr–C": 1.9, "Molière": 9.5}, "of_the_methods_but_Hartree–Fock": {"spread_in_%_of_r²SCAN's_distance": 1.0, "against_ZBL": "all stop the atoms closer together"}}, {"energy_eV": 300, "distance_Å": {"r²SCAN": 0.794, "LDA": 0.79, "PBE0": 0.794, "ωB97M-V": 0.795, "Hartree–Fock": 0.8, "MP2": 0.794, "CCSD(T)": 0.795, "ZBL": 0.798, "Kr–C": 0.802, "Molière": 0.872}, "formulas'_errors_in_%_of_r²SCAN's_distance": {"ZBL": 0.5, "Kr–C": 0.9, "Molière": 9.9}, "of_the_methods_but_Hartree–Fock": {"spread_in_%_of_r²SCAN's_distance": 0.6, "against_ZBL": "all stop the atoms closer together"}}, {"energy_eV": 1000, "distance_Å": {"r²SCAN": 0.546, "LDA": 0.545, "PBE0": 0.546, "ωB97M-V": 0.546, "Hartree–Fock": 0.547, "MP2": 0.546, "CCSD(T)": 0.546, "ZBL": 0.556, "Kr–C": 0.56, "Molière": 0.604}, "formulas'_errors_in_%_of_r²SCAN's_distance": {"ZBL": 1.8, "Kr–C": 2.5, "Molière": 10.6}, "of_the_methods_but_Hartree–Fock": {"spread_in_%_of_r²SCAN's_distance": 0.3, "against_ZBL": "all stop the atoms closer together"}}, {"energy_eV": 3000, "distance_Å": {"r²SCAN": 0.3807, "LDA": 0.3801, "PBE0": 0.3806, "ωB97M-V": 0.3807, "Hartree–Fock": 0.3811, "ZBL": 0.3784, "Kr–C": 0.3811, "Molière": 0.3958}, "formulas'_errors_in_%_of_r²SCAN's_distance": {"ZBL": -0.6, "Kr–C": 0.1, "Molière": 4.0}, "of_the_methods_but_Hartree–Fock": {"spread_in_%_of_r²SCAN's_distance": 0.2, "against_ZBL": "all stop the atoms farther apart"}}]}, "momentum_transfer_cross_section": {"about": "The classical scattering integral of 1 − cos θ over the impact area, at that energy in the centre-of-mass frame, by our own quadrature. A calculated curve counts only where it's positive, so the pair's attraction is left out. The nuclear stopping is the energy that the moving atom loses to one at rest, integrated over the impact area, and so is that area times half its loss in a head-on collision. It's for the elements' mean masses, and leaves out electronic stopping.", "values": [{"energy_eV": 100, "area_Å²": {"r²SCAN": 4.03, "LDA": 3.96, "PBE0": 4.03, "ωB97M-V": 4.06, "Hartree–Fock": 4.16, "MP2": 4.03, "CCSD(T)": 4.06, "ZBL": 4.17, "Kr–C": 4.17, "Molière": 4.75}, "formulas'_errors_in_%_of_r²SCAN's_area": {"ZBL": 3.5, "Kr–C": 3.5, "Molière": 17.9}, "nuclear_stopping": {"Ti on Br": {"energy_in_the_laboratory_eV": 160, "eV_Å²": {"r²SCAN": 302.0, "ZBL": 313.0}}, "Br on Ti": {"energy_in_the_laboratory_eV": 267, "eV_Å²": {"r²SCAN": 504.0, "ZBL": 522.0}}}}, {"energy_eV": 300, "area_Å²": {"r²SCAN": 2.43, "LDA": 2.4, "PBE0": 2.43, "ωB97M-V": 2.44, "Hartree–Fock": 2.47, "MP2": 2.42, "CCSD(T)": 2.44, "ZBL": 2.44, "Kr–C": 2.46, "Molière": 2.89}, "formulas'_errors_in_%_of_r²SCAN's_area": {"ZBL": 0.4, "Kr–C": 1.4, "Molière": 19.2}, "nuclear_stopping": {"Ti on Br": {"energy_in_the_laboratory_eV": 480, "eV_Å²": {"r²SCAN": 546.0, "ZBL": 548.0}}, "Br on Ti": {"energy_in_the_laboratory_eV": 801, "eV_Å²": {"r²SCAN": 911.0, "ZBL": 915.0}}}}, {"energy_eV": 1000, "area_Å²": {"r²SCAN": 1.21, "LDA": 1.2, "PBE0": 1.21, "ωB97M-V": 1.21, "Hartree–Fock": 1.22, "MP2": 1.21, "CCSD(T)": 1.21, "ZBL": 1.24, "Kr–C": 1.25, "Molière": 1.48}, "formulas'_errors_in_%_of_r²SCAN's_area": {"ZBL": 2.2, "Kr–C": 3.5, "Molière": 22.4}, "nuclear_stopping": {"Ti on Br": {"energy_in_the_laboratory_eV": 1599, "eV_Å²": {"r²SCAN": 906.0, "ZBL": 925.0}}, "Br on Ti": {"energy_in_the_laboratory_eV": 2669, "eV_Å²": {"r²SCAN": 1510.0, "ZBL": 1540.0}}}}, {"energy_eV": 3000, "area_Å²": {"r²SCAN": 0.595, "LDA": 0.593, "PBE0": 0.595, "ωB97M-V": 0.595, "Hartree–Fock": 0.596, "ZBL": 0.602, "Kr–C": 0.611, "Molière": 0.688}, "formulas'_errors_in_%_of_r²SCAN's_area": {"ZBL": 1.1, "Kr–C": 2.7, "Molière": 15.6}, "nuclear_stopping": {"Ti on Br": {"energy_in_the_laboratory_eV": 4797, "eV_Å²": {"r²SCAN": 1340.0, "ZBL": 1350.0}}, "Br on Ti": {"energy_in_the_laboratory_eV": 8008, "eV_Å²": {"r²SCAN": 2230.0, "ZBL": 2260.0}}}}]}, "electronic_states": {"about": "In r²SCAN. The screening is the energy as a share of the bare nuclei's repulsion. The spin is the excess of electrons with one spin over those with the other, or 2S. Where S² is well over S(S + 1), the determinant mixes several spin states, and its spin needn't be the true ground state's. Other methods' spins are given where their lowest configuration's differs. A dipole is positive if the second atom's end is. The next configuration's energy is over the lowest's, and is given only where one that was run lies within 1 eV. It has to differ in its numbers of σ, π, δ or φ electrons, or of doubly filled orbitals.", "values": [{"distance_Å": 0.25, "screening": 0.186, "electrons": "24 σ, 24 π, 9 δ", "spin": 1, "S²": 0.75, "highest_filled_level_eV": -1.44, "dipole_D": 1.89, "starts_tried": 7}, {"distance_Å": 0.3, "screening": 0.146, "electrons": "25 σ, 24 π, 8 δ", "spin": 1, "S²": 0.76, "highest_filled_level_eV": -2.54, "dipole_D": 1.53, "next_configuration_eV": 0.53, "starts_tried": 8}, {"distance_Å": 0.35, "screening": 0.118, "electrons": "25 σ, 24 π, 8 δ", "spin": 1, "S²": 0.76, "highest_filled_level_eV": -2.63, "dipole_D": 1.76, "next_configuration_eV": 0.46, "starts_tried": 8}, {"distance_Å": 0.4, "screening": 0.0943, "electrons": "25 σ, 24 π, 8 δ", "spin": 1, "S²": 0.75, "highest_filled_level_eV": -3.49, "dipole_D": -0.4, "starts_tried": 6}, {"distance_Å": 0.45, "screening": 0.0742, "electrons": "25 σ, 24 π, 8 δ", "spin": 1, "S²": 0.75, "highest_filled_level_eV": -3.48, "dipole_D": -0.28, "starts_tried": 6}, {"distance_Å": 0.5, "screening": 0.0594, "electrons": "25 σ, 24 π, 8 δ", "spin": 1, "S²": 0.75, "highest_filled_level_eV": -3.38, "dipole_D": 0.06, "starts_tried": 6}, {"distance_Å": 0.6, "screening": 0.0403, "electrons": "25 σ, 24 π, 8 δ", "spin": 1, "S²": 0.75, "highest_filled_level_eV": -3.18, "dipole_D": 0.9, "starts_tried": 6}, {"distance_Å": 0.7, "screening": 0.0289, "electrons": "25 σ, 24 π, 8 δ", "spin": 1, "S²": 0.75, "highest_filled_level_eV": -3.06, "dipole_D": 1.64, "starts_tried": 6}, {"distance_Å": 0.8, "screening": 0.0211, "electrons": "25 σ, 24 π, 8 δ", "spin": 1, "S²": 0.75, "highest_filled_level_eV": -3.05, "dipole_D": 1.99, "next_configuration_eV": 0.27, "starts_tried": 14}, {"distance_Å": 0.9, "screening": 0.0152, "electrons": "25 σ, 24 π, 8 δ", "spin": 1, "S²": 0.75, "highest_filled_level_eV": -3.23, "dipole_D": 1.37, "spin_in_other_methods": {"Hartree–Fock": 5}, "next_configuration_eV": 0.21, "starts_tried": 20}, {"distance_Å": 1.0, "screening": 0.0108, "electrons": "25 σ, 26 π, 6 δ", "spin": 5, "S²": 8.76, "highest_filled_level_eV": -4.09, "dipole_D": 0.22, "spin_in_other_methods": {"LDA": 1, "MP2": 1}, "next_configuration_eV": 0.25, "starts_tried": 21}, {"distance_Å": 1.1, "screening": 0.00773, "electrons": "25 σ, 26 π, 6 δ", "spin": 5, "S²": 8.76, "highest_filled_level_eV": -3.69, "dipole_D": 0.23, "spin_in_other_methods": {"LDA": 3}, "next_configuration_eV": 0.09, "starts_tried": 24}, {"distance_Å": 1.2, "screening": 0.00556, "electrons": "26 σ, 25 π, 6 δ", "spin": 5, "S²": 8.76, "highest_filled_level_eV": -3.13, "dipole_D": 0.32, "spin_in_other_methods": {"LDA": 3, "PBE0": 3, "ωB97M-V": 3, "CCSD(T)": 3}, "next_configuration_eV": 0.04, "starts_tried": 21}, {"distance_Å": 1.3, "screening": 0.00391, "electrons": "28 σ, 24 π, 5 δ", "spin": 1, "S²": 1.21, "highest_filled_level_eV": -3.82, "dipole_D": -0.54, "next_configuration_eV": 0.21, "starts_tried": 20}, {"distance_Å": 1.4, "screening": 0.00265, "electrons": "28 σ, 24 π, 5 δ", "spin": 1, "S²": 1.07, "highest_filled_level_eV": -3.55, "dipole_D": -0.99, "next_configuration_eV": 0.38, "starts_tried": 24}, {"distance_Å": 1.5, "screening": 0.0017, "electrons": "28 σ, 24 π, 5 δ", "spin": 1, "S²": 1.03, "highest_filled_level_eV": -3.52, "dipole_D": -1.12, "next_configuration_eV": 0.42, "starts_tried": 22}, {"distance_Å": 1.6, "screening": 0.000978, "electrons": "28 σ, 24 π, 5 δ", "spin": 1, "S²": 1.07, "highest_filled_level_eV": -3.59, "dipole_D": -1.16, "next_configuration_eV": 0.38, "starts_tried": 25}, {"distance_Å": 1.8, "screening": 3.88e-05, "electrons": "28 σ, 24 π, 5 δ", "spin": 1, "S²": 1.21, "highest_filled_level_eV": -3.7, "dipole_D": -1.36, "next_configuration_eV": 0.13, "starts_tried": 23}, {"distance_Å": 2.0, "screening": -0.000492, "electrons": "27 σ, 25 π, 5 δ", "spin": 3, "S²": 3.76, "highest_filled_level_eV": -3.42, "dipole_D": -2.21, "spin_in_other_methods": {"LDA": 1, "ωB97M-V": 1, "MP2": 1, "CCSD(T)": 1}, "next_configuration_eV": 0.16, "starts_tried": 22}, {"distance_Å": 2.2, "screening": -0.00078, "electrons": "27 σ, 25 π, 5 δ", "spin": 3, "S²": 3.76, "highest_filled_level_eV": -3.82, "dipole_D": -3.06, "next_configuration_eV": 0.26, "starts_tried": 19}]}, "convergence_with_the_basis": [{"distance_Å": 0.4, "r²SCAN_eV": {"double_zeta": 2636.1, "triple_zeta": 2613.3, "quadruple_zeta": 2611.9}, "triple_over_quadruple_in_%": 0.1}, {"distance_Å": 0.8, "r²SCAN_eV": {"double_zeta": 296.2, "triple_zeta": 292.4, "quadruple_zeta": 291.5}, "triple_over_quadruple_in_%": 0.3}, {"distance_Å": 1.3, "r²SCAN_eV": {"double_zeta": 33.6, "triple_zeta": 33.38, "quadruple_zeta": 33.33}, "triple_over_quadruple_in_%": 0.2}, {"distance_Å": 1.6, "r²SCAN_eV": {"double_zeta": 6.781, "triple_zeta": 6.778, "quadruple_zeta": 6.772}, "triple_over_quadruple_in_%": 0.1}], "against_VASP": {"about": "How close VASP's PAW files can come. These are other runs than those above: r²SCAN without spin and with Fermi smearing of 0.3 eV, for the pair and its atoms, so that both codes treat spin and occupations alike. The values are free energies. VASP had its PBE-made files, a cubic box of 11 Å and the stated cutoff. Its error is against PySCF with all electrons, and includes those of its frozen cores, its overlapping spheres, its cutoff and its box, and that of PySCF's basis. The box's reached 3.5% in tests with Cs, at 3 eV. VASP's error is given as a percentage only where the all-electron repulsion is over 3 eV. A null is a run that didn't converge or finish, as VASP's may not where its spheres overlap far.", "values": [{"distance_Å": 0.9, "all_electrons_eV": 186.5, "VASP_eV": {"Ti and Br at 400 eV": 90.62, "Ti_pv and Br at 400 eV": 115.9, "Ti_sv_GW and Br_GW at 900 eV": 155.3}, "error_in_%": {"Ti and Br at 400 eV": -51.4, "Ti_pv and Br at 400 eV": -37.8, "Ti_sv_GW and Br_GW at 900 eV": -16.7}}, {"distance_Å": 1.0, "all_electrons_eV": 119.7, "VASP_eV": {"Ti and Br at 400 eV": 70.97, "Ti_pv and Br at 400 eV": 79.0, "Ti_sv_GW and Br_GW at 900 eV": 102.1}, "error_in_%": {"Ti and Br at 400 eV": -40.7, "Ti_pv and Br at 400 eV": -34.0, "Ti_sv_GW and Br_GW at 900 eV": -14.7}}, {"distance_Å": 1.1, "all_electrons_eV": 77.79, "VASP_eV": {"Ti and Br at 400 eV": 56.11, "Ti_pv and Br at 400 eV": 56.1, "Ti_sv_GW and Br_GW at 900 eV": 68.63}, "error_in_%": {"Ti and Br at 400 eV": -27.9, "Ti_pv and Br at 400 eV": -27.9, "Ti_sv_GW and Br_GW at 900 eV": -11.8}}, {"distance_Å": 1.2, "all_electrons_eV": 51.16, "VASP_eV": {"Ti and Br at 400 eV": 43.85, "Ti_pv and Br at 400 eV": 40.69, "Ti_sv_GW and Br_GW at 900 eV": 46.55}, "error_in_%": {"Ti and Br at 400 eV": -14.3, "Ti_pv and Br at 400 eV": -20.5, "Ti_sv_GW and Br_GW at 900 eV": -9.0}}, {"distance_Å": 1.3, "all_electrons_eV": 32.76, "VASP_eV": {"Ti and Br at 400 eV": 32.06, "Ti_pv and Br at 400 eV": 28.57, "Ti_sv_GW and Br_GW at 900 eV": 30.77}, "error_in_%": {"Ti and Br at 400 eV": -2.1, "Ti_pv and Br at 400 eV": -12.8, "Ti_sv_GW and Br_GW at 900 eV": -6.1}}, {"distance_Å": 1.4, "all_electrons_eV": 20.3, "VASP_eV": {"Ti and Br at 400 eV": 21.73, "Ti_pv and Br at 400 eV": 19.07, "Ti_sv_GW and Br_GW at 900 eV": 19.6}, "error_in_%": {"Ti and Br at 400 eV": 7.1, "Ti_pv and Br at 400 eV": -6.1, "Ti_sv_GW and Br_GW at 900 eV": -3.5}}, {"distance_Å": 1.5, "all_electrons_eV": 11.87, "VASP_eV": {"Ti and Br at 400 eV": 13.52, "Ti_pv and Br at 400 eV": 11.78, "Ti_sv_GW and Br_GW at 900 eV": 11.66}, "error_in_%": {"Ti and Br at 400 eV": 13.9, "Ti_pv and Br at 400 eV": -0.8, "Ti_sv_GW and Br_GW at 900 eV": -1.8}}, {"distance_Å": 1.6, "all_electrons_eV": 6.141, "VASP_eV": {"Ti and Br at 400 eV": 7.4, "Ti_pv and Br at 400 eV": 6.354, "Ti_sv_GW and Br_GW at 900 eV": 6.07}, "error_in_%": {"Ti and Br at 400 eV": 20.5, "Ti_pv and Br at 400 eV": 3.5, "Ti_sv_GW and Br_GW at 900 eV": -1.2}}, {"distance_Å": 1.8, "all_electrons_eV": -0.32, "VASP_eV": {"Ti and Br at 400 eV": 0.14, "Ti_pv and Br at 400 eV": -0.172, "Ti_sv_GW and Br_GW at 900 eV": -0.355}}, {"distance_Å": 2.0, "all_electrons_eV": -3.054, "VASP_eV": {"Ti and Br at 400 eV": -2.951, "Ti_pv and Br at 400 eV": -2.997, "Ti_sv_GW and Br_GW at 900 eV": -3.077}}, {"distance_Å": 2.2, "all_electrons_eV": -3.988, "VASP_eV": {"Ti and Br at 400 eV": -3.988, "Ti_pv and Br at 400 eV": -3.966, "Ti_sv_GW and Br_GW at 900 eV": -4.003}}]}, "run_times": ["a free atom's levels in PySCF, in r²SCAN and then Hartree–Fock, to choose its frozen core, 2 runs (1 atoms): 5 s each on 16 vCPUs (AMD EPYC).", "all-electron runs of a free atom in PySCF: a search of its configurations in r²SCAN, and then LDA, PBE0, ωB97M-V, Hartree–Fock, MP2 and CCSD(T), 2 runs (1 atoms): 13 to 135 s each on 16 vCPUs (AMD EPYC).", "all-electron runs of the pair at each distance in PySCF: a search of its configurations in r²SCAN, and then LDA, PBE0, ωB97M-V, Hartree–Fock, MP2 and CCSD(T) (2 atoms): 2,825 s on 32 vCPUs (AMD EPYC).", "a search of the pair's configurations, in all-electron Hartree–Fock in PySCF (2 atoms): 1,828 s on 16 vCPUs (AMD EPYC).", "all-electron runs of a free atom in PySCF, from each high-spin filling of its s and d orbitals: r²SCAN, LDA, PBE0, ωB97M-V, Hartree–Fock, MP2 and CCSD(T) (1 atoms): 83 s on 16 vCPUs (Intel Xeon).", "all-electron r²SCAN single points without spin in PySCF, of the pair and its atoms (2 atoms): 81 s on 16 vCPUs (AMD EPYC)."]}